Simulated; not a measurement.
{"formula": "AuAsF6", "space_group": "C2/c", "property": "band gap", "method": {"name": "HSE06, without phonons or spin–orbit coupling, but for the values that name the coupling", "program": "dft", "known_error": "In our tests on 150 semiconductors to which it gave 1 to 4 eV, HSE06 missed the measured gap by 0.3 eV on average, and was up to about 1 eV too narrow in ionic ones."}, "notes": ["HSE06's band edges were sought on its k-mesh, at points where the ground state's bands lie at or near their edges, and where its own levels pointed to a narrower gap. So a place that symmetry doesn't fix is usually taken from those bands, and is only rough.", "The change that spin–orbit coupling makes to the gap is from HSE06 made self-consistent with it.", "In our tests on 16 gaps under 4 eV, HSE06 with the coupling was 0.2 eV narrower than measured on average, and it can be 1 eV narrower in an ionic crystal.", "Coordinates of k are in the reciprocal axes of the conventional cell."], "caution": "The crystal's structure or ground state is in some doubt; see the notes after the results.", "structure": {"cell": {"a": 9.859, "b": 4.762, "c": 10.036, "beta": 84.1}, "sites": [["Au", "4e", 0, 0.0142, 0.25], ["As", "4c", 0.25, 0.25, 0], ["F", "8f", 0.1285, 0.4277, 0.9226], ["F", "8f", 0.2149, 0.4535, 0.141], ["F", "8f", 0.1227, 0.0015, 0.564]], "relaxed_in": "r²SCAN", "starting_structure": "a calculated one from the Alexandria database"}, "values": {"band_gap_eV": 3.4, "gap_type": "indirect", "valence_top_at": "near k = (0, 0.47, 0)", "conduction_bottom_at": "Γ", "least_direct_gap_eV": 3.52, "least_direct_gap_at": "Γ", "band_gap_with_spin_orbit_eV": 3.13, "least_direct_gap_with_spin_orbit_eV": 3.25}, "ground_state": {"method": "r²SCAN", "program": "dft", "energy_above_hull_meV_per_atom": 52, "band_gap_eV": 2.16, "band_gap_with_spin_orbit_eV": 1.9, "magnetic_order": "none"}, "notes_on_the_results": {"notes": ["The remaining notes are on the crystal's structure and ground state.", "The crystal's relaxation moved far from the starting structure."]}, "run_times": {"this_property": ["HSE06 single point with band energies, 2 runs (16 atoms): 16 s (24 k-points, bands at 1 k-point) and 27 s (50 k-points, bands at 5 k-points) on 16 vCPUs (AMD EPYC).", "HSE06+SOC single point with band energies (16 atoms, 24 k-points, bands at 1 k-point): 96 s on 16 vCPUs (AMD EPYC).", "Together these used 37 vCPU-minutes."]}}